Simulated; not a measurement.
{"film": "amorphous In–Ga–Zn oxide (In:Ga:Zn = 5:1:6)", "defect": "one added Cl", "series": "Added Cl atoms in amorphous In–Ga–Zn oxide (In:Ga:Zn = 5:1:6), from site to site", "method": "Plane-wave PAW DFT in our DFT code, at the one k-point (¼, ¼, ¼) and at the film's own fixed lattice. r²SCAN found the structures, with the middle of a smooth cutoff at 330 eV in the searches and then at 540 eV. HSE06, DD-PBE0 and HISS are single points at those structures, at 510 eV. DD-PBE0 has 1/ε∞ = 0.256 of exact exchange, by the film's calculated ε∞, and HISS is a double range-separated hybrid. An even number of electrons was relaxed without spin, and then tested for a lower magnetic state in r²SCAN, but not in the hybrids. \"HSE06, relaxed\" is no single point, but has each structure converged again in HSE06. At each charge DFT relaxed starting structures about the site. Where a first round of those gave a form of the wanted sort, with an even number of electrons, a learned potential proposed more. The lowest form of that sort was taken, which needn't be the lowest in the cell. Where hops were searched, it then settled, step by step, into any lower minimum that it reaches with its charge kept, either over less than 0.2 eV or, if that minimum is no hop away, by a way no higher than its lowest hop. The film wasn't annealed about it. Only the ion Cl⁻ was searched, between the film's atoms or in the place of an O that it pushes out. The first starts lay within about 3.5 Å of the chosen O, and were followed wherever they relaxed to. A formation energy has the Fermi level at the same method's conduction edge, counts Cl from ½Cl₂ at rest, and has Kumagai and Oba's correction for a charge's images. The edges are from a 2×2×2 mesh through Γ. Electrons that spread over more than a quarter of the atoms are the band's, and give no value. Atoms' charges and spins, lengths and harmonic wavenumbers are r²SCAN's, the last with all but the defect's own atoms held. A free energy adds the ideal gases, those atoms' modes and an O₂'s spin states, less the chosen O's three modes for each O of the film that those atoms include or replace, and no other change in the film's vibrations or edges. To see whether the glass itself had relaxed, each of r²SCAN's forms was undone and relaxed, which can miss a gain. A form one hop away wasn't, and may include one. It's the end of a hop that was recorded, and others may end lower. In, Ga and Zn count as bonded to O, F or N within 2.65, 2.35 and 2.5 Å, and to Cl within 0.35 more. Two anions are bonded within 2.1 Å, or 2.3 with Cl. A metal's count of O leaves out an added O₂. Its bond to O is broken or made if it passes that length by 0.15 Å on both sides. Coordinates are in Å from the middle of the defect's anions, or from the O that has most of a lone hole, as are a form's distances to the chosen site and to other forms. The film's change leaves out any atom that is added or taken out, with its bonds.", "film's_making": "The film is modelled by 7 cubic, periodic and stoichiometric cells of 162 atoms, with no surface and no hydrogen of their own. A learned potential cooled each from a melt, at 10 K/ps from 1,900 to 700 K, at no pressure. 1 more of this film's cells was dropped for beginning to crystallise. r²SCAN relaxed the cells to zero pressure, though a cube keeps a shear stress of about 1 GPa, and aged them: it put a vacancy (neutral, and +2) or a proton at each O, or a hydride beside each metal atom, relaxed, undid that and relaxed again, and kept any form that was over 0.04 eV lower with no O–O or metal–metal bond. A wider search can still find lower ones. A sputtered or ALD film isn't made so, and its structure may differ.", "known_errors": "At 30 sites of ten such defects in three compositions, r²SCAN's search was repeated with up to twice the starts and other random shakes. Of their 55 forms, 51 kept their energy within 0.05 eV. The other four differed by 0.3 to 0.5 eV (20 to 35% of r²SCAN's mean gap), two each way, so a search can miss a lower form. In cells four times as large, relaxed again in r²SCAN at the lower cutoff and with no new search, 55 formation energies moved by 0.13 eV, and 39 levels by 0.12 (root mean squares; both about 9% of that gap). Those of charged added O, of two holes and of two trapped electrons moved by up to 0.5. At the same structures, 16 r²SCAN levels differed in VASP by 0.04 eV, and 47 formation energies by 0.08 (root mean squares; 3 and 6% of that gap).", "lab_check": "No energy or level of this defect in an amorphous film was compared with a measurement, so those and their trends with composition are unchecked. In crystals, the enthalpies of making ZnCl₂, GaCl₃ and InCl₃ from their metals' oxides and Cl₂, with O₂ given off, were compared with measured ones, at 298 K and with r²SCAN's harmonic modes. HSE06's were 0.06 eV off for each Cl (a root mean square; 25% of these small enthalpies), within our bar of 0.2 eV, r²SCAN's 28%, DD-PBE0's 24% and HISS's 9%. HSE06's changes between metals were off by 12% of the measured changes, within our bar of 50%. None has dispersion, which would lower these open crystals, so errors may cancel there. HSE06's gap of amorphous InGaZnO₄ is 21% under measured ones, and DD-PBE0's and HISS's are 8 to 9% over.", "cell": {"atoms": "In30 Ga6 Zn36 O90", "side_Å": 12.78, "film's_density_g/cm³": 6.14}, "site": "cell 3, site 73, an O that was chosen at random, apart from its cell's others", "cell's_gap_eV": {"r²SCAN": 0.97, "HSE06": 2.08, "DD-PBE0": 2.82, "HISS": 2.95, "HSE06, relaxed": 2.13}, "calculated_static_permittivity_in_the_correction": 13.6, "charges": [{"charge": "−1", "starting_structures": "45", "it_is": "a chloride ion", "its_anions": [{"atom": "Cl", "its_metals_(and_how_many_O_each_has)": "Zn at 2.34 Å (3 O), Zn at 2.43 Å (4 O), Zn at 2.51 Å (4 O)", "Bader_charge_e": -0.68}], "from_the_chosen_site_Å": 1.03, "film's_change": {"furthest_move": "O by 2.12 Å", "move_over_0.5_Å": "24 O, 3 Zn, 6 In and 1 Ga", "bonds_broken": "7 In–O and 7 Zn–O", "bonds_made": "10 In–O and 6 Zn–O"}, "atoms_within_3.5_Å_xyz": "Cl 0.00 0.00 0.00; Zn 0.30 1.84 -1.41; Zn -1.56 0.93 1.61; Zn -0.52 -2.33 -0.76; O -0.45 -0.17 2.82; Ga 1.92 -0.65 -2.21; O 0.85 0.69 -2.86; O 2.99 -0.09 -0.73; O 2.03 1.62 1.79; O 1.12 -2.30 -1.87; O -3.11 0.48 0.46; O -1.55 -2.65 0.85; O -1.34 2.76 -1.32; O -1.97 -1.83 -2.04; In 1.84 -0.10 2.83", "its_own_atoms'_wavenumbers_cm⁻¹": [265, 203, 141], "formation_energy_eV": {"r²SCAN": -1.08, "HSE06": -0.76, "DD-PBE0": -1.12, "HISS": -1.21, "HSE06, relaxed": -0.79}, "of_which_the_images'_correction_in_r²SCAN_eV": 0.07, "to_add_for_a_free_energy_eV": {"against": "1 bar of Cl₂"}}], "notes": ["At charge −1, this is the form into which it settled while its hops were searched, 0.28 eV under the first search's lowest in r²SCAN.", "At charge −1, the film doesn't go back once the defect is undone, but in r²SCAN stays 0.20 eV over where it began."], "note_on_the_runs": "A run of rough relaxations has up to four, with the time of all and the steps of the longest.", "run_times": ["rough r²SCAN relaxations of a search, in our DFT code, 16 runs (162 to 163 atoms): 115 to 1,505 s each on 4 vCPUs (AMD EPYC, Intel Xeon).", "relaxations with a learned potential, and not DFT (163 atoms): 6 s on one shared H100.", "r²SCAN relaxation and single point, in our DFT code, 4 runs (162 to 163 atoms): 191 to 456 s each on 8 vCPUs (AMD EPYC, Intel Xeon).", "single points in HSE06, DD-PBE0, HISS, with the search for lower states, in our DFT code, 2 runs (163 atoms): 41 to 50 s each on one H100.", "HSE06 relaxation and single point, in our DFT code, 2 runs (163 atoms): 22 to 35 s each on one H100.", "r²SCAN force constants by finite differences, in our DFT code, 3 runs (162 to 163 atoms): 189 to 237 s each on 8 vCPUs (AMD EPYC).", "the molecule Cl₂ in each method, with its modes, in our DFT code (2 atoms): 152 s on 8 vCPUs (AMD EPYC).", "rough r²SCAN relaxations of a search, in our DFT code (162 atoms): 49 s on 8 vCPUs (AMD EPYC).", "r²SCAN relaxation and single point, in our DFT code (162 atoms): 16 s on one H200.", "single points in HSE06, DD-PBE0, HISS, with the search for lower states, in our DFT code (162 atoms): 36 s on one H200.", "HSE06 relaxation and single point, in our DFT code (162 atoms): 24 s on one H200.", "single points in r²SCAN, HSE06, DD-PBE0, HISS, with the search for lower states, in our DFT code (162 atoms): 139 s on one H200.", "single points in HSE06, with the search for lower states, in our DFT code (162 atoms): 37 s on one H200."]}